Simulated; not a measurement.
{"formula": "Na3Sb", "space_group": "P6_3/mmc", "property": "dielectric response", "method": {"name": "r²SCAN perturbation theory for the field, and r²SCAN+rVV10 finite displacements for the vibrations, at 0 K", "program": "dft", "known_error": "In our tests against measurements, in r²SCAN, electronic permittivities of main-group and closed-shell compounds were typically 4% too high (65 crystals), and static ones under 20 were 4% off (85, mostly measured at room temperature)."}, "notes": ["In our tests on crystals that have gaps under 1.5 eV and no Pb or Bi, the electronic permittivity was up to 40% off.", "The indices and the reflectance, at normal incidence, hold well below the gap and above the vibrations, and the polarisability is by Clausius and Mossotti's relation. A single permittivity is a mean over directions, and the single index and the reflectance follow from the mean electronic permittivity. The principal indices are listed lowest first, and the birefringence is their spread.", "Tensors have x along a and y in the plane of a and b, and a Born tensor is that of the atom at its site's listed position, with a row for each direction of the field. An element's sites are numbered in the structure's order.", "The listed frequencies are harmonic, at Γ and transverse, with each degenerate set given once. Stability away from Γ wasn't calculated.", "The values leave out spin–orbit coupling.", "The remaining notes are on the crystal's structure and ground state.", "Without spin–orbit coupling, a narrow gap in r²SCAN+rVV10 of a compound of Sb, Te, Hg or Tl can be too wide as well as too narrow.", "With spin–orbit coupling a gap in r²SCAN+rVV10 is usually too narrow, so it needn't be nearer the real one than the gap without."], "caution": "Some of these results are doubtful; see the notes after them.", "structure": {"cell": {"a": 5.305, "c": 9.436}, "sites": [["Na", "2b", 0, 0, 0.25], ["Na", "4f", "1/3", "2/3", 0.5832], ["Sb", "2c", "1/3", "2/3", 0.25]], "relaxed_in": "r²SCAN+rVV10", "starting_structure": "a measured one from the Crystallography Open Database"}, "values": {"static_permittivity": 12.3, "electronic_permittivity": 7.1, "ionic_permittivity": 5.23, "refractive_index": 2.66, "principal_refractive_indices": [2.646, 2.674, 2.674], "birefringence": 0.027, "reflectance_below_the_gap": 0.206, "electronic_polarisability_Å3_per_formula_unit": 18.4, "static_permittivity_tensor": [[12.6, 0, 0], [0, 12.6, 0], [0, 0, 11.7]], "electronic_permittivity_tensor": [[7.15, 0, 0], [0, 7.15, 0], [0, 0, 7.0]], "born_charges_e": [{"site": "Na1", "mean": 0.87, "tensor": [[1.09, 0, 0], [0, 1.09, 0], [0, 0, 0.45]]}, {"site": "Na2", "mean": 0.97, "tensor": [[0.89, 0, 0], [0, 0.89, 0], [0, 0, 1.13]]}, {"site": "Sb", "mean": -2.81, "tensor": [[-2.87, 0, 0], [0, -2.87, 0], [0, 0, -2.7]]}], "infrared_active_frequencies_cm-1": [79, 109, 149, 198], "permittivity_that_each_adds": [0.58, 3.29, 0.99, 0.38], "other_optical_frequencies_cm-1": [47, 80, 88, 97, 131, 135, 150, 193, 200, 206], "highest_polar_longitudinal_frequency_cm-1": 209}, "ground_state": {"method": "r²SCAN+rVV10", "program": "dft", "energy_above_hull_meV_per_atom": 0, "magnetic_order": "none"}, "notes_on_the_results": {"notes": ["The least direct gap is only 0.98 eV in r²SCAN+rVV10, whose gaps are usually too narrow, so the electronic permittivity and the figures that grow with it may be too large. In our tests r²SCAN's ε∞ was 7% above measurement in GaAs, but 29% in Cu₂O, whose band edge has d states.", "Of the 5.23 that the ions add to the mean permittivity, 3.29 comes from the vibration at 109 cm⁻¹ (kinetic energy 71% Na and 29% Sb), 0.99 from that at 149 cm⁻¹ (78% Na and 22% Sb) and 0.58 from that at 79 cm⁻¹ (86% Na and 14% Sb). The polar vibrations' mean frequency, weighted by what each adds and taken over inverse squares, is 111 cm⁻¹.", "The lowest optical vibration's kinetic energy is 83% Sb and 17% Na, and the highest one's 100% Na.", "The structure's symmetry forbids piezoelectricity."]}, "run_times": {"this_property": ["r²SCAN+rVV10 finite-difference Γ-point phonons with their ground state (8 atoms, 144 k-points): 21 s on 16 vCPUs (AMD EPYC).", "r²SCAN DFPT permittivity and Born charges with their ground state (8 atoms, 144 k-points, 405-point k-mesh for the density and further k-points of its own for the field's response): 28 s on 16 vCPUs (AMD EPYC).", "Together these used 13 vCPU-minutes."]}}